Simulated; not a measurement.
{"molecule": "Ta(NtBu)", "what": "The cross section and rate for the ionisation of (tert-butylimido)tantalum by electrons, with its polarisability, in the gas", "formula": "C4H9NTa", "ligands": {"NtBu": "tert-butylimido"}, "about": "Each species is calculated as one molecule in vacuum, in its lowest form found. Molecules are chosen to fill series, and some have never been made.", "series": ["The ions of M(NtBu), in the gas", "The ions of TaX (X doubly bound), in the gas", "The ions of Ta(NtBu)Hₙ, in the gas", "The ions of Ta(NtBu)Fₙ, in the gas", "The ions of Ta(NtBu)Clₙ, in the gas", "The ions of Ta(NtBu)Brₙ, in the gas", "The ions of Ta(NtBu)(NH2)ₙ, in the gas", "The ions of Ta(NtBu)(NMe2)ₙ, in the gas", "The ions of Ta(NtBu)(NEtMe)ₙ, in the gas", "The ions of Ta(NtBu)(NEt2)ₙ, in the gas", "The ions of Ta(NtBu)(OH)ₙ, in the gas"], "method": {"structure": "The lowest form found of the neutral, a doublet, from starts that the learned potential OrbMol-v2 proposed. It was relaxed in ωB97X-D3(BJ), in PySCF.", "cross_section": "The binary-encounter-Bethe (BEB) model of Kim and Rudd (Phys. Rev. A 50, 3954), a formula with no fitted constant, on the binding and kinetic energies of Hartree–Fock orbitals from PySCF 2.15.1. Those are in def2-TZVP. The level with the largest share (76%) of the orbital that ωB97X-D3(BJ)'s ion lacks is moved to ωB97M-V's vertical ionisation energy, as is any that lies above that, and the others keep Hartree–Fock's energies, which are often too deep. The rates depend strongly on those levels, so they're rougher than the peak. It's the total over all the ions that a collision gives, but leaves out excitation followed by autoionisation. Orbitals of like energies are listed together. Atoms beyond Ne have that basis uncontracted, and SBKJC core potentials, after Huo and Kim (Chem. Phys. Lett. 319, 576). Ionisation from those cores is left out.", "on_G₀W₀'s_levels": "The same sum, on ωB97X-D3(BJ)'s orbitals in that basis, with their binding energies from PySCF's G₀W₀ (density-fitted, by analytic continuation), and with no level moved. Each estimates a band of the photoelectron spectrum, without spin–orbit coupling, though beyond about 20 eV a real band often breaks up into satellites. Levels that DFT puts deeper than 40 eV only keep DFT's energies, and are marked so. A level's make-up is Löwdin's, in the free atoms' orbitals. Each spin has levels of its own, which only roughly stand for the ion's multiplets.", "dipole_and_polarisability": "ωB97M-V without its VV10 term, in PySCF, with all electrons in x2c-TZVPPall and diffuse functions. The polarisability is the electronic part alone, from the dipole in small static fields."}, "checks_against_measurements": ["On 1 measured peak cross section of a transition metal's compound, BEB on Hartree–Fock's levels is off by 0.30 Å² (2.0%), but that is too few to judge. BEB on G₀W₀'s levels is off by 9.7%.", "The rates, and the cross sections away from the peak, aren't checked.", "On 23 measured first photoelectron bands of transition metals' compounds (mostly closed shells), G₀W₀ is off by a mean of 0.25 eV (2.6%) and at most 0.7 eV, which passes the limit of 5% that was set beforehand. Their deeper levels aren't checked.", "On 16 measured polarisabilities (of hydrides, halides, three metallocenes and OsO4), ωB97M-V is off by a mean of 0.31 Å³ (3.6%), which passes the limit of 6% that was set beforehand, as do its trends. It had no case like this one, so this counts as unchecked."], "doubts": ["Some of these results are doubtful; see the notes after them."], "vertical_ionisation_energy_eV": {"ωB97M-V": 6.89, "PBE0-D3(BJ)": 6.73, "r²SCAN-D4": 6.6, "B2GP-PLYP-D3(BJ)": 6.73, "CCSD(T)": 6.92}, "Hartree–Fock_orbitals_[binding_eV,kinetic_eV,electrons]": [[6.4, 10.5, 1, "moved to the ionisation energy"], [7.9, 18.1, 1], [9.4, 40.3, 1, "moved to the ionisation energy"], [10.0, 37.8, 2], [10.8, 42.2, 2], [13.1, 33.2, 4], [13.6, 40.0, 2], [13.9, 28.4, 2], [14.8, 26.8, 4], [16.4, 26.9, 4], [16.8, 32.3, 2], [19.8, 41.8, 2], [25.3, 34.8, 4], [26.0, 47.7, 1], [26.8, 47.7, 1], [31.3, 42.5, 2], [47.7, 47.4, 2], [49.3, 45.5, 1], [50.5, 45.9, 3], [88.1, 35.8, 2], [305.5, 435.9, 8], [422.6, 601.9, 2]], "BEB_cross_section_Å²": {"8 eV": 0.498, "10 eV": 1.65, "12 eV": 2.96, "15 eV": 5.08, "20 eV": 9.11, "30 eV": 14.4, "50 eV": 18.2, "70 eV": 18.8, "100 eV": 17.9, "200 eV": 14.0, "500 eV": 8.09, "1000 eV": 4.88}, "its_peak": {"eV": 67, "Å²": 18.8}, "BEB_rate_coefficient_for_Maxwellian_electrons_m³_per_s": {"kT = 2 eV": {"value": 1.8e-15, "with_the_methods'_highest_and_lowest_ionisation_energies": [1.8e-15, 2.1e-15]}, "kT = 3 eV": {"value": 9e-15, "with_the_methods'_highest_and_lowest_ionisation_energies": [8.9e-15, 9.9e-15]}, "kT = 5 eV": {"value": 4e-14, "with_the_methods'_highest_and_lowest_ionisation_energies": [3.9e-14, 4.2e-14]}, "kT = 10 eV": {"value": 1.6e-13, "with_the_methods'_highest_and_lowest_ionisation_energies": [1.6e-13, 1.6e-13]}}, "on_G₀W₀'s_levels": {"G₀W₀_levels_[binding_eV,kinetic_eV,electrons,make-up]": [[6.8, 14.4, 1, "83% Ta 6s"], [6.9, 38.8, 1, "98% Ta 5d"], [7.4, 16.4, 1, "80% Ta 6s"], [9.6, 41.6, 4, "52% N 2p, 26% Ta 5d"], [12.2, 33.7, 4, "62% C 2p, 27% H 1s"], [12.5, 41.0, 2, "41% C 2p, 26% N 2p"], [13.1, 29.2, 2, "57% C 2p, 41% H 1s"], [13.9, 27.4, 4, "58% C 2p, 34% H 1s"], [15.2, 27.6, 4, "65% C 2p, 24% H 1s"], [15.4, 33.5, 2, "48% C 2p"], [17.6, 42.5, 2, "29% C 2p, 22% H 1s"], [22.3, 35.6, 4, "47% C 2s, 32% H 1s"], [22.7, 48.3, 2, "32% N 2s, 24% C 2s"], [26.6, 42.7, 2, "48% C 2s, 22% N 2s"], [43.9, 47.0, 2, "100% Ta 5p", "DFT's"], [45.0, 46.1, 4, "97% Ta 5p", "DFT's"], [79.0, 36.4, 2, "98% Ta 5s", "DFT's"], [279.5, 435.5, 8, "99% C 1s", "DFT's"], [391.4, 601.3, 2, "100% N 1s", "DFT's"]], "BEB_cross_section_Å²": {"8 eV": 0.612, "10 eV": 1.9, "12 eV": 3.38, "15 eV": 6.06, "20 eV": 10.7, "30 eV": 16.5, "50 eV": 20.6, "70 eV": 21.0, "100 eV": 20.0, "200 eV": 15.4, "500 eV": 8.88, "1000 eV": 5.34}, "its_peak": {"eV": 65, "Å²": 21.1}, "BEB_rate_coefficient_for_Maxwellian_electrons_m³_per_s": {"kT = 2 eV": 2.1e-15, "kT = 3 eV": 1e-14, "kT = 5 eV": 4.6e-14, "kT = 10 eV": 1.8e-13}, "agreement": "Its first level, at 6.75 eV, is 1% below ωB97M-V's vertical ionisation energy without its spin–orbit shift. Its peak is 12% above that on Hartree–Fock's levels, and its rate at kT = 3 eV is 17% above theirs."}, "in_ωB97M-V": {"dipole_moment_D": 0.4, "mean_polarisability_Å³": 20.7}, "atoms_in_ωB97X-D3(BJ)_Å": "Ta 0.000 0.000 0.000; C 3.791 0.519 -0.942; C 2.605 1.487 -1.039; C 2.847 2.720 -0.158; C 2.375 1.908 -2.497; N 1.418 0.810 -0.564; H 3.940 0.198 0.101; H 4.716 1.002 -1.296; H 3.606 -0.377 -1.555; H 1.985 3.403 -0.209; H 2.987 2.420 0.892; H 3.746 3.264 -0.491; H 3.262 2.429 -2.894; H 2.178 1.025 -3.124; H 1.509 2.583 -2.569", "notes_on_the_results": {"doubts": ["In ωB97M-V, Ta(NtBu)⁺ at the neutral's structure is a mixture of spins (⟨S²⟩ is 0.65, against 0.00 for a pure singlet), and no energy is corrected for that."]}, "run_times": ["ωB97X-D3(BJ) relaxations of a neutral species, with its vibrations, and its single points in four functionals and with spin–orbit coupling, and its ions at that structure, its Hartree–Fock orbitals and its dipole in small fields, in PySCF (15 atoms): 1,740 s on 8 vCPUs (AMD EPYC).", "ωB97X-D3(BJ) single points of a neutral and its cation, with the neutral's Hartree–Fock orbitals and G0W0 levels, in PySCF (15 atoms): 140 s on 8 vCPUs (Intel Xeon)."]}